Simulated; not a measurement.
{"what": "One Cl atom of 5 eV hits bare amorphous InGaZnO₄, along the normal, as an ion from a plasma would", "aimed_at": "point 1 of an evenly scattered sequence", "series": "Other records change one of the energy, the projectile, the angle, the aim and the surface.", "method": "Born–Oppenheimer dynamics on r²SCAN forces from plane-wave PAW DFT in VASP, at a cutoff of 400 eV, with the PAW files O_GW_new, Zn_GW, In_d_GW, Ga_d_GW, H_GW and Cl_h, the Γ point, Gaussian smearing of 0.08 eV and no dipole correction. Our script moved the atoms by velocity Verlet, with a varying time step. The slab was relaxed in r²SCAN, to forces of 0.04 eV/Å, and starts at rest, with no thermal or zero-point motion. The Cl arrives as a neutral atom with 5 eV far from the surface, and stands for an ion that has been neutralised on its way in. It starts spin-polarised, and the total spin is free to change. The atoms at the slab's back are on weak springs, with friction and a mass of at least 16 daltons, so that they take up the shock as a deep solid would. Atoms over 6.1 Å to the side of the first contact have a weaker friction, which takes up what would have spread sideways, unless the projectile has touched them or they're off their sites. Spin-polarised states are tried as atoms come loose. They're also tried every 70 steps while a bond is broken. From 216 fs on, up to 32 more trials come every four steps while a recoil of B, C, N, O, S, Se, Mo or W that has been torn from its bonds has no moment, or has come back with a high spin (when a lower one is tried), and up to 20 of them every ten steps while a bond is broken and there's no spin. A torn recoil counts as loose. If a trial's state is lower, and the atom or group that gains the moment is loose, that gets the difference back as motion, having been pulled back by too high a state. Otherwise the difference is lost. Whatever comes clear of the slab is taken out of the cell, and its energy is corrected for the rest of its way by calculating it and the slab apart. The run ends 60 fs after the last atom had 1 eV or was on its way out, or at a limit of time or steps. It goes on for up to 510 fs after the hardest collision while a halogen, or a projectile heavier than He, is driven in and most of the energy is potential, since it may then rebound. If a bond has changed, an atom other than H is over 2 Å from its place, or the slab has gained or lost an atom, it's then relaxed with its back held, which is a sudden quench. Any fall to another spin state that VASP made by itself, between trials, counts in the total's error.", "surface": "The slab was cut from a glass that the learned potential PET-MAD-S 1.6 quenched from the melt, and that r²SCAN+rVV10 relaxed to zero stress. Its lower part is held, and carries three split water molecules. That potential placed the water, and annealed the slab, and r²SCAN+rVV10 then chose among several forms. This is one patch of 1.2 nm² of one glass, whose sites differ from each other and from other patches'. For this impact it was repeated sideways, to 2 times the area. The cell is Ga₂₄In₂₄Zn₂₄O₁₀₂H₁₂, over 233 Å², and 11.4 Å thick. Here only 40 atoms count as its back, and the rest are free.", "known_errors": "This is one trajectory, and no yield or mean. The first collision changes smoothly with the aim and the energy, but what leaves and what damage stays can change wholly with a shift of a few tenths of an Å, as a real surface's vibrations would bring. The surface is undamaged, where one under a plasma is soon disordered. The electrons stay in their ground state, so an ion's neutralisation energy and any heating of the electrons are left out. Along the part of its path that lies no more than 1 Å outside the slab, Lindhard and Scharff's formula puts the projectile's loss to them at 0.6 eV (12% of its energy), which is only a rough guide for so slow an atom. The usual cells' sizes and frictions were tested with the learned potential NEP89 and a ZBL repulsion, on 780 impacts of Ar at 25 to 75 eV on 13 surfaces, against cells of about 800 to 1,500 atoms, which for the amorphous ones were wider but no deeper. The projectile's fate was the same in 97%, and the energy that it kept differed by a mean 0.4% of the impact's. Where either cell lost an atom off its top, both lost as many in about 70%. The counts of broken bonds differed by 28% of their mean. This sort of impact hasn't been checked against measurements.", "depths": "Depths count down from the host's top, which is the highest atom of its own elements in the slab at rest, outside any loose molecule, and are negative above that. Bonds are judged by distance.", "first_atoms_near_the_line_of_flight_in_r²SCAN": [{"atom": "O", "depth_Å": 2.03, "off_the_line_by_Å": 0.86, "bonded_to": "1 Ga, 1 In and 1 Zn", "its_shortest_bond_Å": 1.86, "Bader_charge_e": -1.24}, {"atom": "Zn", "depth_Å": 2.03, "off_the_line_by_Å": 1.02, "bonded_to": "3 O", "its_shortest_bond_Å": 1.87, "Bader_charge_e": 1.23}, {"atom": "In", "depth_Å": 3.81, "off_the_line_by_Å": 1.78, "bonded_to": "5 O", "its_shortest_bond_Å": 2.11, "Bader_charge_e": 1.9}, {"atom": "O", "depth_Å": 4.96, "off_the_line_by_Å": 1.19, "bonded_to": "2 Ga and 1 In", "its_shortest_bond_Å": 1.88, "Bader_charge_e": -1.3}], "outcome_in_r²SCAN": "The Cl stays, and once relaxed lies 0.2 Å above the host's top, bonded to 2 Zn (2.29 to 2.38 Å). Nothing leaves within 387 fs. Once relaxed, the slab's remaining atoms are within 0.6 Å of their places, and no bond between them is broken or new.", "the_trajectory_in_r²SCAN": {"fs": 387, "steps": 141, "the_projectile's_greatest_depth_Å": 0.68, "its_closest_approaches_Å": {"Ga": 2.99, "In": 3.28, "O": 1.85, "Zn": 1.76}, "greatest_kinetic_energy_of_one_of_the_slab's_atoms_eV": {"O": {"in_the_trajectory": 0.78, "from_a_head-on_collision_of_two_free_atoms": 4.29}, "In": {"in_the_trajectory": 0.39, "from_a_head-on_collision_of_two_free_atoms": 3.61}, "Ga": {"in_the_trajectory": 0.4, "from_a_head-on_collision_of_two_free_atoms": 4.47}, "Zn": {"in_the_trajectory": 1.97, "from_a_head-on_collision_of_two_free_atoms": 4.56}}, "where_the_energy_is_at_the_end_eV": {"the_motion_of_all_that_left": 0.0, "the_motion_of_all_that_stayed": 3.16, "potential_energy": 0.62, "taken_up_by_friction": 0.96, "lost_by_the_total's_error": 0.25}, "some_steps": {"columns": ["fs", "the projectile's depth, Å", "its kinetic energy, eV", "its nearest atom, Å", "the slab's kinetic energy, eV", "the potential energy, eV"], "rows": [[1.3, -1.73, 5.19, "O 3.86", 0.0, -0.19], [13.1, -1.1, 5.37, "O 3.26", 0.01, -0.37], [24.6, -0.47, 5.73, "O 2.66", 0.02, -0.76], [35.8, 0.16, 5.31, "Zn 2.09", 0.11, -0.43], [45.6, 0.59, 1.46, "Zn 1.76", 0.89, 2.66], [59.7, 0.64, 0.79, "O 2.09", 2.96, 1.22], [92.7, 0.15, 0.56, "O 2.12", 1.95, 2.45], [134.7, -0.29, 0.11, "O 2.54", 2.25, 2.56], [218.7, -0.38, 0.03, "O 2.43", 2.02, 2.58], [260.7, -0.25, 0.18, "O 2.55", 2.07, 2.19], [302.7, 0.12, 0.33, "O 2.36", 2.35, 1.57], [383.7, 0.16, 0.77, "Zn 2.18", 2.4, 0.64]]}}, "the_hardest_collision": {"about": "The step with the greatest force on the projectile, before anything had left. Its potential energy counts from the slab at rest and the projectile far away, and is a single point in each method on r²SCAN's structures.", "fs": 45.6, "depth_Å": 0.59, "nearest_atom": "Zn", "distance_Å": 1.76, "r²SCAN_force_eV_per_Å": 16.0, "the_projectile's_kinetic_energy_eV": 1.46, "potential_energy_eV": {"r²SCAN": 2.66, "r²SCAN+rVV10": 2.49, "PBEsol": 2.17, "RPBE": 3.31}, "the_methods'_spread": "1.14 eV, which is 23% of the impact's energy"}, "afterwards": {"about": "The slab was relaxed in r²SCAN to forces of 0.05 eV/Å, which can leave a few tenths of an eV of strain. The lasting energy is that of this slab over the untouched slab's and the free projectile's. The other methods' are single points on r²SCAN's structures.", "lasting_energy_eV (negative is downhill)": {"r²SCAN": -1.94, "r²SCAN+rVV10": -2.03, "PBEsol": -2.14, "RPBE": -1.8}, "methods_on_its_sign": "they agree", "net_moment_before_and_after_μB": [0.0, 1.0], "the_projectile's_place": "1.00 -1.89 0.24"}, "starting_structure": {"about": "36 atoms at and beneath the first contact, relaxed in r²SCAN. All places are in Cartesian Å, with x and y from the aim, and z from the host's top. The line of flight crosses x = y = 0 at z = 1.94.", "cell": [[-10.511, 10.751, 0.0], [-11.147, -10.751, 0.0], [0.0, 0.0, 25.4]], "r²SCAN_gap_on_these_k-points_eV": 2.0, "atoms": ["O 2.21 2.76 0.00", "O -2.07 -4.00 -0.42", "O 0.96 -5.01 -0.95", "In 3.62 1.94 -1.18", "Ga 1.60 3.92 -1.21", "Ga -0.90 -5.07 -1.34", "O -0.29 3.81 -1.58", "Zn 2.17 -3.83 -1.62", "O 3.87 -3.15 -1.79", "Ga -2.45 -2.99 -1.89", "O 0.25 0.82 -2.03", "Zn -0.13 -1.01 -2.03", "O -2.01 -1.23 -2.21", "O 3.04 0.37 -2.40", "Ga -0.86 2.26 -2.41", "Zn 3.28 -1.47 -2.44", "O -2.61 1.77 -2.57", "Ga -4.47 2.13 -2.59", "O 1.21 -2.29 -2.61", "O 2.87 3.57 -2.60", "O -1.14 -4.04 -2.88", "O -3.70 -3.47 -3.20", "O -4.80 0.55 -3.59", "In -2.76 0.05 -3.80", "In 1.53 0.92 -3.81", "O -0.12 2.28 -4.15", "O 4.22 -1.61 -4.20", "Ga 0.74 -2.62 -4.41", "O 0.86 -0.82 -4.96", "Ga -0.46 3.87 -5.02", "O 3.18 1.38 -5.02", "O -0.65 -3.59 -5.27", "O -2.62 -1.07 -5.46", "O -2.69 1.69 -5.54", "O 0.76 1.30 -6.80", "Ga 1.06 -0.52 -6.82"]}, "run_times": ["r²SCAN relaxation in VASP, 2 runs (186 atoms): 4,363 to 9,011 s each on 32 vCPUs (AMD EPYC).", "single points of a free atom or molecule in VASP, in several spin states (r²SCAN) (1 atoms): 28 s on 16 vCPUs (AMD EPYC).", "a leg of a r²SCAN trajectory in VASP, 14 runs (187 atoms): 3,925 to 12,858 s each on 32 vCPUs (AMD EPYC, Intel Xeon).", "r²SCAN relaxation in VASP, after an impact, 2 runs (187 atoms): 8,983 to 17,119 s each on 32 vCPUs (AMD EPYC).", "single points in VASP (r²SCAN, r²SCAN+rVV10, PBEsol, RPBE), 3 runs (186 to 187 atoms): 1,738 to 4,539 s each on 32 vCPUs (AMD EPYC).", "single points of a free atom or molecule in VASP, in several spin states (r²SCAN, r²SCAN+rVV10, PBEsol, RPBE) (1 atoms): 68 s on 16 vCPUs (AMD EPYC).", "r²SCAN single point in VASP, with Bader's charges by critic2 (186 atoms): 1,355 s on 32 vCPUs (AMD EPYC)."]}